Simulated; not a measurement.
{"formula": "ZnGeP2", "space_group": "I-42d", "property": "vacancy", "of": {"defect": "Zn vacancy", "charge": 0}, "method": {"name": "r²SCAN supercell, relaxed in a fixed cell", "program": "dft", "known_error": "In 25 pure metals the vacancy's energy was 0.3 eV from the measured one on average and up to 1.1 eV off, and five vacancies other than O's in compounds with a gap were 0.2 to 1.1 eV too low; no alloy or metallic compound was checked, and of magnetic compounds only two oxides, whose O vacancies were 0.3 and 0.9 eV too high."}, "notes": ["It is in a supercell of 64 atoms that repeats every 10.9 Å.", "In the compound the chemical potential of Zn is at most its element's, and wherever it is lower, the vacancy costs less by as much.", "This functional tends to spread holes that may really be localised, with a distortion and a deep level, and no starting structure was made to localise a single one.", "Only the neutral defect was calculated, though in a crystal with a gap a charged one may cost less.", "The remaining notes are on the crystal's structure and ground state.", "The gap in r²SCAN is typically 20 to 30% too narrow, by our tests."], "caution": "Some of these results are doubtful; see the notes after them.", "structure": {"cell": {"a": 5.446, "c": 10.73}, "sites": [["Zn", "4a", 0, 0, 0], ["Ge", "4b", 0, 0, 0.5], ["P", "8d", 0.2542, 0.25, 0.125]], "relaxed_in": "r²SCAN", "starting_structure": "a measured one from the Crystallography Open Database"}, "values": {"formation_energy_with_its_atom_put_in_its_element_eV": 3.19, "the_same_with_no_atom_moved_eV": 3.57, "element_as": "hcp Zn (space group P6_3/mmc)", "change_of_net_moment_muB": 0.0}, "ground_state": {"method": "r²SCAN", "program": "dft", "energy_above_hull_meV_per_atom": 0, "magnetic_order": "none"}, "notes_on_the_results": {"notes": ["Relaxing moves the nearest atoms: 4 P by 0.18 Å inwards.", "The crystal's gap in r²SCAN is 1.43 eV, and the vacancy leaves 2.0 holes in the valence band or near it. Electrons or holes crowd the band of so small a cell, and an estimate of that, 0.24 eV, has been taken off the energy. Even so, the vacancy's energy can lie 0.5 eV from a lone one's.", "A learned potential (PET-OMat) gave DFT its first guess, and found no other low minimum by pushing the atoms around this vacancy. Two further starting structures for DFT had a new bond between two of the vacancy's anions. Those gave no clearly lower form.", "The remaining notes are on the crystal's structure and ground state.", "Learned potentials relaxed some other structures of this formula and put them higher, and DFT didn't calculate them, so one may still be lower."]}, "run_times": {"this_property": ["The learned potential PET-OMat, relaxations of a supercell with a vacancy (63 atoms, 1 defect position): 22 s on 16 vCPUs (Intel Xeon).", "r²SCAN relaxation in a fixed cell, 4 runs (9 k-points): from 26 s (63 atoms, 4 steps) to 56 s (63 atoms, 8 steps) on 16 vCPUs (AMD EPYC), summing to 2.7 min.", "r²SCAN single point, 8 runs (63 atoms): from 16 s (9 k-points) to 70 s (9 k-points, spin-polarised) on 16 vCPUs (AMD EPYC), summing to 5.7 min.", "r²SCAN single point, 2 runs (8 atoms): 10 s (72 k-points) and 12 s (128 k-points) on 4 vCPUs (AMD EPYC).", "Together these used 2.4 vCPU-hours.", "Its runs, timed or not, include those on the perfect crystal, but not any shared ones behind its element's energy."]}}